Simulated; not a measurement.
{"formula": "Sr2HfGeO6", "space_group": "P4/mmm", "property": "surface energy and band edges", "of": {"face": "(0 0 1)", "terminations": ["SrO, with GeO2 at 1.81 Å beneath it as cut", "HfO2, with SrO at 2.08 Å beneath it as cut"]}, "method": {"name": "r²SCAN on a slab, with HSE06 for the band edges that are marked so", "program": "dft", "known_error": "In our tests on ten faces, ionisation energies were on average 0.4 eV off in HSE06 and 0.8 in r²SCAN, and up to 1.1 and 1.7 too low (MgO), and seven faces' affinities 0.3 and 0.4 eV off on average, and up to 0.9 and 1.2; the surface energy is untested."}, "notes": ["The band edges are the crystal's own, and leave out the face's states in the gap, which either side may hold.", "The cut breaks 24.8 Sr–O (2.89 Å) and 6.2 Hf–O (2.08 Å) bonds per nm², for the two new faces together.", "The slab's two sides differ, so its energy and stress are their means, and any pair of numbers is in the order of the terminations.", "The slab is bare and stoichiometric. A learned potential (PET-OMat) chose its cut and starting positions, from which r²SCAN relaxed it, with its middle held. A reconstruction may have been missed.", "The values leave out spin–orbit coupling.", "The remaining notes are on the crystal's structure and ground state.", "The gap in r²SCAN is typically 20 to 30% too narrow, by our tests."], "structure": {"cell": {"a": 4.02, "c": 7.783}, "sites": [["Sr", "2g", 0, 0, 0.2667], ["Hf", "1c", 0.5, 0.5, 0], ["Ge", "1d", 0.5, 0.5, 0.5], ["O", "2e", 0, 0.5, 0.5], ["O", "2f", 0, 0.5, 0], ["O", "2h", 0.5, 0.5, 0.267]], "relaxed_in": "r²SCAN", "starting_structure": "a calculated one from the Alexandria database", "slab": {"atoms": 30, "thickness_A": 23.4, "surface_cell": {"a": 4.02, "b": 4.02, "gamma": 90.0}}}, "values": {"mean_surface_energy_J_per_m2": 1.17, "ionisation_energy_eV": [3.98, 5.37], "electron_affinity_eV": [1.09, 2.48], "ionisation_energy_hse06_eV": [4.72, 6.01], "electron_affinity_hse06_eV": [0.75, 2.04], "filled_surface_states_above_valence_top_eV": 0.61, "mean_tensile_surface_stress_averaged_over_directions_N_per_m": 1.7, "outer_atoms_move_out_from_slab_middle_A": [{"O": 0.03, "Sr": -0.19}, {"Hf": -0.1, "O": -0.05}]}, "ground_state": {"method": "r²SCAN", "program": "dft", "energy_above_hull_meV_per_atom": 69, "magnetic_order": "none"}, "run_times": {"this_property": ["The learned potential PET-OMat, first guess at the structure, which DFT may not use (10 atoms): 9 s on 4 vCPUs (Intel Xeon).", "The learned potential PET-OMat, screening and relaxations of candidate slabs, 3 runs (at most 128 atoms): from 56 s (1 face) to 13 min (12 faces) on 16 vCPUs (AMD EPYC), summing to 16 min.", "r²SCAN single point, 3 runs (cell with vacuum): from 13 s (50 atoms, 15 k-points) to 20 s (60 atoms, 12 k-points) on 16 vCPUs (AMD EPYC), summing to 46 s.", "r²SCAN single point, 11 runs: from 6 s (10 atoms, 100 k-points) to 85 s (40 atoms, 12 k-points, cell with vacuum) on 4 vCPUs (Intel Xeon), summing to 5.6 min.", "r²SCAN relaxation in a fixed cell, 5 runs (cell with vacuum): from 11 s (30 atoms, 12 k-points, 5 steps) to 25 s (60 atoms, 9 k-points, 8 steps) on 16 vCPUs, summing to 89 s.", "r²SCAN relaxation in a fixed cell (20 atoms, 16 k-points, cell with vacuum, 6 steps): 33 s on 4 vCPUs (Intel Xeon).", "r²SCAN single point with band energies, 3 runs (cell with vacuum): from 26 s (30 atoms, 25 k-points, bands at 23 k-points) to 53 s (60 atoms, 12 k-points, bands at 22 k-points) on 16 vCPUs, summing to 1.8 min.", "r²SCAN single point with band energies, 2 runs (10 atoms, bands at 1 k-point): 10 s (64 k-points) and 14 s (75 k-points) on 4 vCPUs (Intel Xeon).", "HSE06 single point with band energies (10 atoms, 64 k-points, bands at 1 k-point): 11 s on 16 vCPUs (AMD EPYC).", "HSE06 single point, 3 runs (cell with vacuum): from 8 s (20 atoms, 9 k-points) to 1.7 min (40 atoms, 6 k-points) on 16 vCPUs, summing to 2.2 min.", "Together these used 6.4 vCPU-hours.", "These runs were for 3 cuts of its faces together."]}}